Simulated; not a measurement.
{"formula": "Mg3MnO4", "space_group": "Pm-3m", "property": "altermagnetism and spin splitting", "method": {"name": "r²SCAN+U (U = 1.7 eV on Mn)", "program": "dft", "known_error": "Its classing of a given order agreed with a second analysis for all 137 antiferromagnets in our tests, so it is as sure as the calculated order and structure."}, "notes": ["In the calculated order, spins are opposed in all of the Mn–Mn pairs at 4.28 Å and in none at 6.06 Å. The real crystal's pattern can be another.", "The remaining notes are on the crystal's structure and ground state.", "In our tests on oxides of divalent Mn or Ni, the gap in r²SCAN with a U was mostly too narrow, by up to 1.8 eV.", "r²SCAN+U can choose the wrong magnetic order, or give one to a crystal that really has none."], "values": {"is_altermagnet": false, "largest_spin_moment_within_a_sphere_μB": 4.15}, "structure": {"cell": {"a": 4.285}, "sites": [["Mg", "3c", 0, 0.5, 0.5], ["Mn", "1a", 0, 0, 0], ["O", "1b", 0.5, 0.5, 0.5], ["O", "3d", 0.5, 0, 0]], "relaxed_in": "r²SCAN+U (U = 1.7 eV on Mn)", "starting_structure": "a calculated one from the Materials Project"}, "ground_state": {"method": "r²SCAN+U", "program": "dft", "energy_above_hull_meV_per_atom": 31, "magnetic_order": "antiferromagnetic"}, "notes_on_the_results": {"notes": ["It isn't an altermagnet, since a translation takes one spin's atoms to the other's, which makes the two spins' bands the same at every k-point. None of the orders that were searched is one.", "The remaining notes are on the crystal's structure and ground state.", "Another structure of this formula, one from the Materials Project in space group I4/mmm, lies 7 meV per atom below the crystal."]}}